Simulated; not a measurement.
{"material": "amorphous Sb₂₈Ge₁₁Se₃₁Te₃₀", "family": "selector and phase-change alloys", "design": {"base": "Te", "second": "Ge", "second_percent": 11, "third": "Se", "third_percent": 31, "fourth": "Sb", "fourth_percent": 28}, "nominal_atomic_percent": {"Ge": 11.0, "Sb": 28.0, "Se": 31.0, "Te": 30.0}, "method": "One cell of this glass, which learned potentials quenched from the melt and DFT then relaxed. One cell's values scatter about the glass's. The melts were cooled under a load, which was chosen to bring six trial glasses near their measured densities. So fast a quench leaves more disorder than a real glass has, and the composition may really crystallise or unmix. VASP then calculated the cells in r²SCAN+rVV10 at one k-point, without spin. A cell counts as relaxed if no force is over 0.15 eV/Å. A learned potential proposes how the ions follow a strain or a field, and directions in which it slides are pinned. That can leave one cell's modulus a fifth too high. The moduli are Voigt's averages, an upper bound. Neighbours are counted within 0.4 Å of the sum of their covalent radii but not across four-membered rings, and their means are over the atoms. The mean bond length averages each kind of bond's median. The formation energy is from the elements' crystals and molecules, whose runs had their own cutoff and k-meshes, with no correction. The electrons' responses are plain r²SCAN's. The spectrum is of independent electrons on a finer mesh, with the empty bands raised by HSE06's shift. Tauc's line is fitted where α is 100,000 to 400,000 per cm. The index is at 1550 nm, from that spectrum alone. The index leaves out the defects' absorption, below the Tauc gap or under 0.25 eV in r²SCAN. A nearly gapless cell's index can be a fifth from the others'.", "check_against_measurements": {"summary": "Against measurements on chalcogenide films and glasses, this method's mean error, and its root-mean-square error in a change, were: density 3% low and 4% (32 cases, and 1 with no value); Young's modulus 14% low and 20% (32 cases); index 7% high and 11% (18 cases); dielectric constant κ 4% high and 24% (8 cases, and 2 with no value); Tauc gap 22% low and 29% (27 cases). Over amorphous materials of all sorts, they were 1% high and 2% for 50 bond lengths, and 1% high and 13% for 53 coordination numbers. Between like materials the Tauc gap did no better than predicting no change. There were too few cases to judge dielectric constant κ. No formation energy or thermal conductivity was compared.", "properties": {"density": {"bar": "met", "least_change_taken_as_resolved": "10%"}, "Young's modulus": {"bar": "missed, with an error in a change of 20%, against a bar of 13% and 44% for predicting no change", "least_change_taken_as_resolved": "22%"}, "refractive index": {"bar": "missed, with an error in a change of 11%, against a bar of 3.5% and 22% for predicting no change", "least_change_taken_as_resolved": "13%"}, "mean bond length": {"bar": "missed, with an error in a change of 2.7% among films, against a bar of 2% and 22% for predicting no change", "least_change_taken_as_resolved": "4%"}, "mean coordination number": {"bar": "missed, with an error in a change of 13% (15% among films), against a bar of 10% and 69% for predicting no change", "least_change_taken_as_resolved": "17%"}}, "failed": {"Tauc gap, between like materials": "an error in a change of 29%, against a bar of 9% and 24% for predicting no change"}}, "atoms_in_the_cell": {"Ge": 11, "Sb": 28, "Se": 31, "Te": 30}, "density_g_per_cm3": 5.339, "youngs_modulus_gpa": 18.988, "mean_coordination": 2.58, "mean_bond_length_angstrom": 2.674, "formation_energy_ev_per_atom": -0.097, "static_dielectric_constant": 25.177, "refractive_index": 3.68, "tauc_gap_ev": 1.047, "bulk_modulus_gpa": 16.526, "shear_modulus_gpa": 7.256, "electronic_dielectric_constant": 12.211, "hse06_gap_between_levels_at_gamma_ev": 1.199, "failures": [], "structure_from_the_learned_potential": {"cubic_cell_side_angstrom": 14.714, "positions_angstrom": {"Ge": [[10.865, 4.264, 14.225], [5.216, 1.852, 4.889], [6.426, 12.117, 8.059], [2.984, 8.516, 13.105], [11.032, 11.497, 13.199], [12.15, 2.47, 4.169], [4.313, 3.39, 2.278], [2.258, 6.552, 10.779], [10.354, 9.34, 10.113], [3.521, 11.37, 9.351], [11.968, 6.839, 4.334]], "Sb": [[2.426, 13.308, 10.925], [14.28, 10.159, 7.958], [14.258, 4.347, 9.918], [2.138, 10.785, 1.126], [13.777, 1.166, 7.818], [10.661, 8.064, 13.368], [0.877, 14.102, 2.634], [2.257, 4.052, 8.976], [9.043, 7.285, 2.57], [4.741, 8.541, 3.299], [2.799, 3.97, 13.713], [8.19, 1.982, 8.104], [11.438, 1.5, 11.835], [0.468, 4.756, 5.552], [7.474, 12.973, 14.101], [11.36, 13.496, 2.377], [14.448, 3.852, 1.118], [8.415, 5.797, 9.806], [6.17, 5.008, 6.521], [4.191, 12.577, 4.275], [10.904, 9.705, 5.911], [2.782, 7.337, 7.814], [10.312, 13.754, 6.417], [5.654, 8.876, 5.992], [13.975, 11.21, 11.531], [6.797, 8.967, 14.498], [6.305, 14.578, 10.78], [6.956, 5.021, 13.65]], "Se": [[6.361, 3.546, 3.599], [10.751, 4.01, 11.842], [8.27, 6.988, 12.427], [12.762, 10.047, 13.872], [11.63, 7.241, 6.631], [8.387, 13.307, 8.567], [6.941, 11.143, 5.955], [8.822, 4.435, 7.364], [3.115, 2.009, 3.809], [9.254, 10.555, 11.881], [11.99, 6.271, 0.045], [12.182, 13.108, 11.945], [12.165, 2.485, 0.377], [6.001, 6.683, 0.757], [3.14, 2.505, 10.979], [0.289, 6.677, 7.646], [6.072, 14.391, 4.963], [8.749, 4.094, 0.589], [11.785, 7.689, 11.026], [4.59, 10.165, 13.669], [14.566, 11.836, 1.84], [9.769, 11.939, 0.431], [5.208, 2.586, 7.156], [2.527, 9.923, 3.583], [10.421, 5.226, 3.499], [4.132, 6.561, 12.405], [1.995, 9.043, 10.992], [11.17, 8.807, 3.153], [1.169, 12.26, 12.934], [5.741, 10.53, 9.719], [14.603, 2.726, 3.461]], "Te": [[9.629, 0.964, 1.731], [0.06, 12.801, 8.962], [12.83, 14.607, 4.787], [9.566, 12.219, 4.12], [14.407, 6.712, 3.616], [1.106, 1.791, 14.484], [4.29, 13.63, 8.037], [8.384, 0.522, 12.66], [13.532, 10.689, 5.316], [5.148, 2.527, 14.692], [7.983, 7.415, 5.208], [7.175, 14.393, 1.796], [12.668, 3.662, 6.657], [1.106, 8.163, 0.125], [3.582, 13.555, 1.678], [3.491, 6.161, 5.332], [6.707, 10.378, 2.269], [11.488, 11.074, 8.589], [5.703, 2.664, 10.844], [8.454, 8.367, 8.703], [2.703, 5.344, 1.651], [1.701, 13.486, 5.27], [2.557, 10.197, 7.109], [14.272, 1.579, 10.744], [10.804, 1.209, 9.099], [9.141, 1.44, 5.522], [1.747, 1.835, 7.234], [5.641, 5.975, 9.203], [4.53, 13.913, 12.856], [0.203, 5.66, 12.324]]}}, "structure_relaxed_by_dft": {"cubic_cell_side_angstrom": 14.829, "positions_angstrom": {"Ge": [[10.954, 4.388, 14.563], [5.175, 1.954, 4.832], [6.599, 12.165, 8.021], [3.026, 8.557, 13.163], [11.18, 11.527, 13.347], [12.233, 2.636, 4.255], [4.276, 3.452, 2.225], [2.197, 6.606, 10.828], [10.562, 9.31, 10.275], [3.607, 11.398, 9.319], [12.169, 6.963, 4.435]], "Sb": [[2.618, 13.363, 10.996], [14.376, 10.131, 8.006], [14.211, 4.27, 10.197], [2.151, 10.861, 1.038], [13.839, 1.187, 7.924], [10.892, 8.08, 13.586], [0.835, 14.142, 2.563], [2.099, 3.995, 9.205], [9.207, 7.416, 2.623], [4.852, 8.583, 3.247], [2.791, 3.882, 13.733], [8.113, 1.683, 8.203], [11.086, 1.403, 12.126], [0.615, 4.712, 5.576], [7.602, 13.116, 14.12], [11.444, 13.878, 2.225], [14.546, 3.897, 1.186], [8.482, 5.824, 9.887], [6.212, 4.988, 6.605], [4.202, 12.747, 4.253], [10.998, 9.821, 6.011], [2.909, 7.385, 7.763], [10.63, 13.801, 6.341], [5.834, 8.98, 5.926], [14.203, 11.394, 11.527], [6.844, 9.03, 14.483], [6.335, 14.821, 10.805], [7.114, 5.124, 13.677]], "Se": [[6.319, 3.642, 3.533], [10.64, 3.982, 12.224], [8.158, 7.103, 12.302], [12.742, 9.944, 14.142], [11.861, 7.425, 6.738], [8.534, 13.342, 8.596], [7.093, 11.269, 5.849], [8.665, 4.223, 7.377], [3.074, 2.06, 3.749], [9.43, 10.585, 11.991], [12.266, 6.335, 0.131], [12.46, 13.224, 12.346], [12.155, 2.605, 0.705], [5.985, 6.757, 0.596], [2.949, 2.263, 11.196], [0.482, 6.392, 7.787], [6.102, 14.63, 4.911], [8.833, 4.584, 0.777], [11.942, 7.631, 11.209], [4.6, 10.245, 13.798], [14.677, 11.829, 1.813], [9.871, 12.182, 0.385], [5.082, 2.642, 7.093], [2.707, 10.064, 3.508], [10.598, 5.367, 3.618], [4.114, 6.592, 12.419], [2.014, 9.122, 11.062], [11.348, 8.942, 3.294], [1.26, 12.424, 12.998], [5.84, 10.49, 9.574], [14.669, 2.706, 3.492]], "Te": [[9.423, 1.06, 1.831], [0.142, 12.76, 9.067], [12.894, 14.826, 4.731], [9.854, 12.353, 3.996], [14.604, 6.739, 3.723], [1.03, 1.809, 14.624], [4.452, 13.691, 8.039], [8.204, 0.83, 12.954], [13.596, 10.907, 5.446], [5.131, 2.498, 14.819], [8.093, 7.402, 5.238], [7.172, 14.301, 1.856], [12.856, 3.725, 6.783], [1.12, 8.268, 0.074], [3.544, 13.733, 1.659], [3.455, 6.334, 5.247], [6.889, 10.342, 2.184], [11.655, 11.104, 8.782], [5.415, 2.704, 10.683], [8.682, 8.419, 8.777], [2.687, 5.393, 1.545], [1.677, 13.578, 5.233], [2.555, 10.212, 7.082], [14.107, 1.505, 10.834], [10.717, 1.54, 9.336], [9.404, 1.41, 5.724], [1.687, 1.791, 7.41], [5.732, 6.103, 9.226], [4.644, 14.001, 12.903], [0.205, 5.658, 12.506]]}}, "run_times": ["melt and quench on a learned NEP in LAMMPS, and an anneal on PET-MAD-S 1.6, 6 runs (100 atoms): 1,067 to 1,124 s each on 4 vCPUs (AMD EPYC).", "r²SCAN+rVV10 relaxation in VASP, 6 runs (100 atoms): 721 to 1,192 s each on 16 vCPUs (AMD EPYC, Intel Xeon).", "r²SCAN response to a field in VASP, 4 runs (100 atoms): 1,607 to 7,114 s each on 16 vCPUs (AMD EPYC, Intel Xeon).", "r²SCAN+rVV10 force constants in VASP, 4 runs (100 atoms): 526 to 1,087 s each on 16 vCPUs (AMD EPYC, Intel Xeon).", "r²SCAN+rVV10 elastic constants in VASP, 6 runs (100 atoms): 934 to 1,288 s each on 16 vCPUs (AMD EPYC, Intel Xeon).", "HSE06 levels in VASP, 4 runs (100 atoms): 217 to 307 s each on 16 vCPUs (AMD EPYC).", "r²SCAN optical spectrum in VASP, 4 runs (100 atoms): 501 to 1,191 s each on 16 vCPUs (AMD EPYC, Intel Xeon)."]}